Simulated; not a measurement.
{"formula": "C14H10HgN6S2", "space_group": "C2/c", "property": "band gap", "method": {"name": "HSE06, without phonons or spin–orbit coupling, but for the values that name the coupling", "program": "dft", "known_error": "In our tests on 150 semiconductors to which it gave 1 to 4 eV, HSE06 missed the measured gap by 0.3 eV on average, and was up to about 1 eV too narrow in ionic ones."}, "notes": ["The change that spin–orbit coupling makes to the gap is from HSE06 made self-consistent with it.", "Coordinates of k are in the reciprocal axes of the conventional cell."], "structure": {"cell": {"a": 14.257, "b": 6.982, "c": 16.333, "beta": 96.61}, "sites": [["Hg", "4e", 0, 0.008, 0.25], ["C", "8f", 0.0366, 0.4325, 0.6113], ["C", "8f", 0.041, 0.396, 0.1536], ["C", "8f", 0.0501, 0.3731, 0.9294], ["C", "8f", 0.0593, 0.1966, 0.9772], ["C", "8f", 0.1171, 0.3367, 0.3831], ["C", "8f", 0.1282, 0.4928, 0.9266], ["C", "8f", 0.2072, 0.0891, 0.8228], ["N", "8f", 0.0101, 0.0778, 0.5257], ["N", "8f", 0.0341, 0.2822, 0.3433], ["N", "8f", 0.2421, 0.1045, 0.8908], ["H", "8f", 0.0998, 0.3489, 0.6083], ["H", "8f", 0.1072, 0.3456, 0.1856], ["H", "8f", 0.1256, 0.1699, 0.0159], ["H", "8f", 0.176, 0.2399, 0.3804], ["H", "8f", 0.1961, 0.4537, 0.9588], ["S", "8f", 0.1619, 0.0666, 0.7249]], "relaxed_in": "r²SCAN+rVV10", "starting_structure": "a measured one from the Crystallography Open Database"}, "values": {"band_gap_eV": 3.18, "gap_type": "indirect", "valence_top_at": "Γ", "conduction_bottom_at": "zone-boundary point k = (1, 0, 0)", "least_direct_gap_eV": 3.22, "least_direct_gap_at": "Γ", "band_gap_with_spin_orbit_eV": 3.17, "least_direct_gap_with_spin_orbit_eV": 3.21}, "ground_state": {"method": "r²SCAN+rVV10", "program": "dft", "energy_above_hull_meV_per_atom": 309, "band_gap_eV": 2.23, "band_gap_with_spin_orbit_eV": 2.22, "magnetic_order": "none"}, "run_times": {"this_property": ["HSE06 single point with band energies, 2 runs (66 atoms): 20 s (9 k-points, bands at 1 k-point) and 47 s (15 k-points, bands at 5 k-points) on 32 vCPUs (AMD EPYC).", "HSE06+SOC single point with band energies (66 atoms, 9 k-points, bands at 1 k-point): 1.9 min on 32 vCPUs (AMD EPYC).", "Together these used 95 vCPU-minutes."]}}